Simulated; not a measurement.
{"formula": "Cs3Y2HfS6", "space_group": "C2/m", "property": "relaxed structure and formation energy", "method": {"name": "r²SCAN+rVV10", "program": "dft"}, "notes": ["A learned potential took the relaxation's first steps, and DFT finished it. No distortion of lower symmetry was looked for, except any that an order of spins or orbitals brings, so the crystal may be unstable against one.", "The values with spin–orbit coupling rest on a further run, with no atom moved. All the others leave it out.", "The hull is built from a list of measured and predicted phases of these elements, in the same method. Most of those were relaxed by a learned potential and then loosely by DFT, which in a few left the potential's cell as it was.", "In our tests the cohesive energies of 22 transition metals missed by 0.4 eV per atom on average, and a compound carries its elements' errors in proportion.", "The states at the Fermi level are averaged over about 0.1 eV.", "A label such as Cs1 counts that element's sites, in the structure's order.", "Our list of phases has no other structure of this formula, so none was compared."], "structure": {"cell": {"a": 6.837, "b": 11.843, "c": 8.338, "beta": 105.86}, "sites": [["Cs", "2a", 0, 0, 0], ["Cs", "4g", 0, 0.33, 0], ["Y", "4h", 0, 0.1664, 0.5], ["Hf", "2d", 0, 0.5, 0.5], ["S", "4i", 0.2451, 0, 0.6824], ["S", "8j", 0.2183, 0.342, 0.6809]], "relaxed_in": "r²SCAN+rVV10", "before_relaxation": {"source": "a calculated one from the Alexandria database", "space_group": "C2/m", "cell": {"a": 6.918, "b": 11.983, "c": 8.392, "beta": 105.97}, "sites": [["Cs", "2a", 0, 0, 0], ["Cs", "4g", 0, 0.3305, 0], ["Y", "4h", 0, 0.1665, 0.5], ["Hf", "2d", 0, 0.5, 0.5], ["S", "4i", 0.2453, 0, 0.681], ["S", "8j", 0.2176, 0.3424, 0.6797]]}}, "values": {"formation_energy_eV_per_atom": -1.995, "energy_above_hull_meV_per_atom": 50, "cohesive_energy_eV_per_atom": 5.01, "band_gap_eV": 0.0, "states_at_fermi_level_per_eV_per_atom": 0.31, "unenhanced_sommerfeld_coefficient_mJ_per_K2_per_mol_of_atoms": 0.73, "density_g_per_cm3": 4.85, "volume_Å3_per_atom": 27.06, "magnetic_order": "none", "formation_energy_with_spin_orbit_eV_per_atom": -1.994, "band_gap_with_spin_orbit_eV": 0.0, "states_at_fermi_level_with_spin_orbit_per_eV_per_atom": 0.31, "dimensions_of_bonding": 3, "is_polar": false, "nearest_neighbours_Å": {"Hf–S": 2.6, "Y–S": 2.75, "Cs–S": 3.39}, "neighbours": {"Cs1": "6 S (4 at 3.39 and 2 at 3.50 Å)", "Cs2": "6 S (2 at 3.39, 2 at 3.40 and 2 at 3.48 Å)", "Y": "6 S (2 at 2.75 and 4 at 2.76 Å) [YS₆ octahedron, angles 82 to 95°]", "Hf": "6 S (4 at 2.60 and 2 at 2.61 Å) [HfS₆ octahedron]", "S1": "1 Hf at 2.61 Å, 2 Y at 2.76 Å and 3 Cs (2 at 3.40 and 1 at 3.50 Å)", "S2": "1 Hf at 2.60 Å, 2 Y at 2.75 and 2.76 Å and 3 Cs (2 at 3.39 and 1 at 3.48 Å)"}, "shortest_distances_of_other_pairs_Å": {"Cs–Cs": 3.91, "Y–Y": 3.94, "Y–Hf": 3.95}, "lowest_mixture_of_other_formulas": [{"formula": "CsYS2", "space_group": "P6_3/mmc", "share_of_atoms": 0.667, "formation_energy_eV_per_atom": -2.181, "structure_is_by_analogy": true}, {"formula": "Cs2HfS3", "space_group": "Cmcm", "share_of_atoms": 0.25, "formation_energy_eV_per_atom": -1.783, "structure_is_by_analogy": true}, {"formula": "HfS", "space_group": "P-6m2", "share_of_atoms": 0.083, "formation_energy_eV_per_atom": -1.741, "structure_is_from": "the Materials Project"}], "energy_above_that_mixture_meV_per_atom": 50}, "notes_on_the_results": {"notes": ["Through its 6 S, Y shares edges with 3 Y and 3 Hf. Through its 6 S, Hf shares edges with 6 Y. That count leaves out Cs.", "The formation energy is relative to bcc Cs, hcp Y (ferromagnetic in r²SCAN+rVV10, unlike the real metal; the moments lower that metal by about 40 meV per Y atom), hcp Hf and orthorhombic S₈.", "No lower state came from starting with parallel spins.", "Its Fermi level lies about 0.5 eV above a gap of about 2.3 eV, with 1 electron between them for every 12 atoms."], "on_the_method": {"known_error": "On compounds with a large volume per atom in our tests, it missed measured formation enthalpies by 0.06 eV per atom and volumes by 1.7% on average. Its competing phases and elements may have used any of our builds. Put on one zero, their energies agreed within 0.13 meV per atom in nine of ten, but about one magnetic run in fifty ended in another state."}}, "run_times": {"relaxation_and_ground_state": ["The learned potential PET-MAD, first guess at the structure, which DFT may not use (12 atoms): 13 s on 4 vCPUs (AMD EPYC).", "r²SCAN+rVV10 single point (12 atoms, 30 k-points, spin-polarised): 30 s on 4 vCPUs (Intel Xeon).", "r²SCAN+rVV10 single point, 4 runs (12 atoms): from 8 s (100 k-points, light settings) to 26 s (100 k-points, spin-polarised, light settings) on 16 vCPUs (Intel Xeon), summing to 71 s.", "r²SCAN+rVV10 relaxation (12 atoms, 120 k-points, 5 steps): 22 s on 16 vCPUs (Intel Xeon).", "r²SCAN+rVV10 single point with band energies (12 atoms, 180 k-points, bands at 205 k-points): 37 s on 16 vCPUs (Intel Xeon).", "r²SCAN+rVV10 single point with density of states (12 atoms, 80 k-points, 640-point k-mesh for the density of states): 26 s on 16 vCPUs (Intel Xeon).", "r²SCAN+rVV10+SOC single point with density of states (12 atoms, 80 k-points, 640-point k-mesh for the density of states): 25 s on 16 vCPUs (AMD EPYC).", "Together these used 51 vCPU-minutes."]}}